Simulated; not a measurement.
{"formula": "RbPrS2", "space_group": "R-3m", "property": "Seebeck coefficient against doping and temperature", "of": {"carriers": "electrons"}, "method": {"name": "Boltzmann equation at a constant relaxation time, on r²SCAN's bands with spin–orbit coupling and without rVV10", "program": "VASP 6.6.1 and BoltzTraP2 26.3.1", "known_error": "In our only tests with gaps over 1 eV in r²SCAN, on three oxides and TiCoSb, whose gaps reach 2.2 eV, it fell short of all 14 measured coefficients, typically by a third."}, "notes": ["The bands are VASP's, with its own PAW files, since our DFT code can't give spin–orbit coupling with the PAW files that we made to hold 4f in the core. So their gap without the coupling can differ from the ground state's.", "BoltzTraP2 interpolated the bands from 240 k-points that symmetry leaves distinct, and misses further points near the edges by about 1 meV.", "Each mass is that of one parabolic band with as many electrons and the same conductivity or Seebeck coefficient.", "The values without an axis are for grains of all orientations side by side.", "While one sign of carrier conducts, the coefficient depends on how the relaxation time changes with energy, and not on its length. The second set of values has scattering in proportion to the density of states, which in doped crystals missed measurements by more, nearly always falling short, and sometimes had the wrong sign.", "The highest power factor is sought among the dopings of 10¹⁷ to 10²¹ per cm³ that give the coefficient the carriers' own sign, and leave the Fermi level within 0.5 eV of the gap.", "Doping only moves the Fermi level in the static crystal's bands, which is crude at 10²¹ per cm³. Phonon drag and polarons are left out, and whether the crystal can be so doped or so heated isn't calculated.", "The remaining notes are on the crystal's structure and ground state.", "Pr is calculated as trivalent, with its 4f electrons held in the core, so their moment and levels are left out. Its PAW file is pslibrary's, regenerated with an added f projector that was set by agreement with VASP.", "The gap in r²SCAN+rVV10 is usually too narrow, but the 4f levels that are left out, above all Pr's and Tb's, can really lie inside a wide gap, and make the real one narrower still."], "values": {"net_doping_per_cm3": [1e+18, 1e+19, 1e+20, 1e+21], "seebeck_coefficient_microvolt_per_K": {"300 K": [-536, -339, -156, -43], "600 K": [-627, -429, -237, -84], "900 K": [-682, -484, -289, -119]}, "seebeck_coefficient_with_scattering_by_density_of_states_microvolt_per_K": {"300 K": [-484, -289, -117, -22], "600 K": [-575, -378, -189, -46], "900 K": [-627, -429, -235, -72]}, "seebeck_coefficient_by_axis_microvolt_per_K": {"a": {"300 K": [-536, -340, -157, -45], "600 K": [-629, -431, -239, -88], "900 K": [-686, -488, -293, -125]}, "c": {"300 K": [-533, -337, -154, -38], "600 K": [-621, -423, -230, -70], "900 K": [-668, -470, -274, -95]}}, "conductivity_over_relaxation_time_1e18_per_ohm_m_s": {"300 K": [0.049, 0.49, 4.8, 43], "600 K": [0.047, 0.47, 4.6, 42], "900 K": [0.045, 0.45, 4.4, 41]}, "conductivity_over_relaxation_time_by_axis_1e18_per_ohm_m_s": {"a": {"300 K": [0.054, 0.54, 5.4, 49], "600 K": [0.053, 0.53, 5.2, 49], "900 K": [0.051, 0.51, 5.0, 48]}, "c": {"300 K": [0.038, 0.38, 3.7, 31], "600 K": [0.036, 0.36, 3.5, 29], "900 K": [0.032, 0.32, 3.2, 26]}}, "fermi_level_above_the_conduction_band_bottom_eV": {"300 K": [-0.1, -0.03, 0.04, 0.24], "600 K": [-0.25, -0.13, 0.0, 0.23], "900 K": [-0.42, -0.24, -0.05, 0.21]}, "conductivity_mass_in_electron_masses": {"300 K": [0.58, 0.58, 0.58, 0.65], "600 K": [0.6, 0.6, 0.61, 0.67], "900 K": [0.63, 0.63, 0.64, 0.69]}, "seebeck_mass_in_electron_masses": {"300 K": [1.4, 1.4, 1.4, 1.4], "600 K": [1.4, 1.4, 1.4, 1.5], "900 K": [1.4, 1.4, 1.4, 1.5]}, "highest_power_factor_over_relaxation_time_1e10_W_per_m_K2_s": {"300 K": 12, "600 K": 33, "900 K": 58}, "doping_at_that_power_factor_per_cm3": {"300 K": 1e+20, "600 K": 4e+20, "900 K": 7e+20}, "seebeck_coefficient_at_that_power_factor_microvolt_per_K": {"300 K": -130, "600 K": -136, "900 K": -138}, "gap_of_these_bands_eV": 2.54}, "structure": {"cell": {"a": 4.229, "c": 22.899}, "sites": [["Rb", "3a", 0, 0, 0], ["Pr", "3b", 0, 0, 0.5], ["S", "6c", 0, 0, 0.2339]], "relaxed_in": "r²SCAN+rVV10", "starting_structure": "a measured one from the Crystallography Open Database"}, "ground_state": {"method": "r²SCAN+rVV10", "program": "our DFT code", "energy_above_hull_meV_per_atom": 0, "magnetic_order_without_4f_moments": "none"}, "notes_on_the_results": {"notes": ["The bands have a gap of 2.54 eV, against a gap of 2.59 eV without spin–orbit coupling. The 4f electrons of Pr are held in the core. That leaves out their moments, which would scatter the carriers, and their levels, which may lie in the gap and trap them.", "Within 0.3 eV of their bottom, the conduction bands have minima at the zone-boundary point k = (0, 0.5, 1) (3 valleys). Here k is in the reciprocal axes of the conventional cell. Valleys with a barrier of under 15 meV between them count as one."]}, "run_times": {"this_property": ["VASP, r²SCAN single point, 2 runs (4 atoms): 14 s (49 k-points, light settings) and 41 s (196 k-points) on 4 vCPUs (AMD EPYC).", "VASP, r²SCAN single point with band energies (4 atoms, 100 k-points, bands at 77 k-points): 1.9 min on 4 vCPUs (Intel Xeon).", "VASP, r²SCAN+SOC single point with band energies, 3 runs (4 atoms, 100 k-points): from 3.1 min (bands at 48 k-points) to 5.0 min (bands at 143 k-points) on 16 vCPUs, summing to 13 min.", "BoltzTraP2, band interpolation and Boltzmann transport (4 atoms, 5 bands, 240 irreducible k-points): 5 s on 4 vCPUs (AMD EPYC).", "BoltzTraP2, band interpolation and search for valleys (4 atoms, 5 bands, 240 irreducible k-points): 3 s on 4 vCPUs (AMD EPYC).", "Together these used 3.6 vCPU-hours."]}}